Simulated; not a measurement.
{"formula": "Ag6TeS2", "space_group": "C2/c", "property": "surface energy and band edges", "of": {"face": "(3 1 -1)", "termination": "Ag, with Ag at 0.36 Å and AgTe at 0.48 Å beneath it as cut"}, "method": {"name": "r²SCAN on a slab", "program": "dft"}, "notes": ["The slab is bare and stoichiometric. A learned potential (PET-OMat) chose its cut and starting positions, from which r²SCAN relaxed it, with its middle held.", "The values leave out spin–orbit coupling.", "The remaining notes are on the crystal's structure and ground state.", "r²SCAN puts Cu's and Ag's filled d levels too high, so such a compound's gap is typically 0.6 to 1.1 eV too narrow, and can close."], "caution": "Some of these results are doubtful; see the notes after them.", "structure": {"cell": {"a": 14.929, "b": 7.002, "c": 9.158, "beta": 124.72}, "sites": [["Ag", "8f", 0.0924, 0.233, 0.1995], ["Ag", "8f", 0.1076, 0.461, 0.928], ["Ag", "8f", 0.1347, 0.1323, 0.5743], ["Te", "4e", 0, 0.929, 0.25], ["S", "8f", 0.1808, 0.4579, 0.7389]], "relaxed_in": "r²SCAN", "starting_structure": "a calculated one from the Alexandria database", "slab": {"atoms": 54, "thickness_A": 12.2, "surface_cell": {"a": 8.6, "b": 11.53, "gamma": 101.9}}}, "values": {"surface_energy_J_per_m2": null, "ionisation_energy_eV": null, "electron_affinity_eV": null}, "ground_state": {"method": "r²SCAN", "program": "dft", "energy_above_hull_meV_per_atom": 29, "magnetic_order": "none"}, "notes_on_the_results": {"notes": ["More than 3.5 Å below the face, neighbouring atoms move 1.5 Å against each other as the slab relaxes, so it may no longer be a piece of this crystal. So its figures are unreliable, and none is given as a value.", "The cut breaks 6.2 Ag–S (2.45 to 2.58 Å) and 6.2 Ag–Te (3.12 to 3.24 Å) bonds per nm², besides 4.1 Ag–Ag (3.01 to 3.07 Å) and 4.1 Ag–S (3.37 Å) contacts, for the two new faces together."], "on_the_method": {"known_error": "None applies, since it gives no value."}}, "run_times": {"this_property": ["The learned potential PET-OMat, first guess at the structure, which DFT may not use (18 atoms): 12 s on 4 vCPUs (Intel Xeon).", "The learned potential PET-OMat, screening and relaxations of candidate slabs, 4 runs (at most 128 atoms): from 2.1 min (1 face) to 9.3 min (15 faces) on 16 vCPUs, summing to 17 min.", "r²SCAN relaxation in a fixed cell, 7 runs (cell with vacuum): from 71 s (54 atoms, 12 k-points, 8 steps) to 5.6 min (54 atoms, 12 k-points, 9 steps) on 16 vCPUs, summing to 16 min.", "r²SCAN single point, 10 runs: from 14 s (18 atoms, 80 k-points) to 1.7 min (54 atoms, 12 k-points, cell with vacuum) on 16 vCPUs, summing to 7.5 min.", "r²SCAN single point with band energies, 2 runs (54 atoms, 16 k-points, bands at 20 k-points, cell with vacuum): 97 s to 3.0 min each on 16 vCPUs (Intel Xeon).", "r²SCAN single point with band energies, 2 runs (18 atoms, bands at 1 k-point): 34 s (45 k-points) and 36 s (48 k-points) on 4 vCPUs (Intel Xeon).", "HSE06 single point with band energies (18 atoms, 45 k-points, bands at 2 k-points): 98 s on 16 vCPUs (Intel Xeon).", "HSE06 single point (18 atoms, 45 k-points): 5.0 min on 16 vCPUs (Intel Xeon).", "Together these used 14 vCPU-hours.", "These runs were for 5 cuts of its faces together."]}}